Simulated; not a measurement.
{"formula": "ZnSnSb2", "space_group": "I-42d", "property": "the electronic and static permittivities, Born charges and optical vibrations at Γ", "method": {"name": "the dielectric response, starting from the crystal as relaxed in r²SCANh", "program": "our DFT code", "as_run": ["Our DFT code calculated the response to a field and the vibrations at Γ by perturbation theory in r²SCANh, for the relaxed crystal. The force constants come from a coarser k-mesh than usual, and are corrected by the change that r²SCAN shows between the two."], "in_general": "Perturbation theory gives the electronic permittivity and, except in most magnets, the Born charges. Where it can't take the ground state's functional, another stands in. Harmonic vibrations give the ions' part. Against measurements, r²SCAN's electronic permittivity was typically 5% off (HSE06's 2%), at worst 31% high or 66% low, and the top frequency 3%. Across 120 crystals, r²SCAN's static permittivity was typically 4% off below 20, and 21% above. Our DFT code gives the electrons' response and force constants. A repeat uses VASP. Our own scripts take slopes where runs give only forces or Berry phases, impose symmetry and sum rules, find the modes, and apply Gonze and Lee's formulas."}, "notes": ["Our DFT code calculated the response to a field and the vibrations at Γ by perturbation theory in r²SCANh, for the relaxed crystal. The force constants come from a coarser k-mesh than usual, and are corrected by the change that r²SCAN shows between the two."], "caution": "Some of these results are doubtful; see the notes after them.", "structure": {"cell": {"a": 6.298, "c": 12.636}, "sites": [["Zn", "4a", 0, 0, 0], ["Sn", "4b", 0, 0, 0.5], ["Sb", "8d", 0.2257, 0.25, 0.125]], "relaxed_in": "r²SCANh", "starting_structure": "a calculated one from the Materials Project"}, "values": {"electronic_permittivity": null, "static_permittivity": null, "refractive_index": null, "birefringence": null, "lowest_optical_vibration_at_Γ_in_cm⁻¹": null, "highest_vibration_at_Γ_without_the_longitudinal_shift_in_cm⁻¹": null, "highest_vibration_at_Γ_with_the_longitudinal_shift_in_cm⁻¹": null}, "notes_on_the_results": {"notes": ["This tool's values are printed only as calculated, and are too unsure to count as results. The response to a field didn't converge with the k-points of our usual mesh, and no finer one was run.", "Electronic permittivity ε∞, with the ions held: 12.93 in the plane of a and b and 12.93 along c, with a mean of 12.93. Well below the gap and above the vibrations, the mean gives a refractive index of 3.596, and the birefringence is 0.001, with the higher index for a field along c.", "Born charges in e, as means over directions: Zn +1.82, Sn +1.64, Sb −1.73 (principal values −2.36, −1.57 and −1.25).", "Static permittivity, with the ions free and the cell held: 14.2 in the plane of a and b and 14.3 along c, with a mean of 14.3. Of the 1.34 that the ions add to the mean, 0.81 comes from the vibration at 195 cm⁻¹ (kinetic energy 43% Sb, 30% Zn and 27% Sn) and 0.38 from that at 202 cm⁻¹ (56% Zn and 42% Sb). The polar vibrations' mean frequency, weighted by what each adds and taken over inverse squares, is 194 cm⁻¹. That leaves out those under 151 cm⁻¹, which together add only 0.04.", "Optical vibrations at Γ, without the longitudinal shift, in cm⁻¹: 51* (×2), 69*, 72* (×2), 72, 134, 135, 150, 151* (×2), 171, 183* (×2), 186* (×2), 186*, 190, 195* (×2), 202*. Those marked * are infrared-active. The lowest one's kinetic energy is 51% Sb, 28% Sn and 21% Zn, and the highest one's 56% Zn and 42% Sb. With the field that a long polar wave brings, the highest frequency in any direction is 212 cm⁻¹."], "on_the_method": {"caveats": ["This tool's values are printed only as calculated, and are too unsure to count as results."]}}, "run_times": {"this_calculation": ["Our DFT code, r²SCANh DFPT Γ-point phonons with their ground state (8 atoms, 16 k-points): 6.6 min on 16 vCPUs (AMD EPYC).", "Our DFT code, r²SCAN DFPT Γ-point phonons with their ground state (8 atoms, 16 k-points): 88 s on 4 vCPUs (AMD EPYC).", "Our DFT code, r²SCAN DFPT Γ-point phonons with their ground state (8 atoms, 147 k-points): 2.8 min on 16 vCPUs (AMD EPYC).", "Our DFT code, r²SCANh single point (8 atoms, 32 k-points): 24 s on 16 vCPUs (AMD EPYC).", "Our DFT code, r²SCANh DFPT permittivity and Born charges with their ground state (8 atoms, 32 k-points): 3.0 min on 32 vCPUs (AMD EPYC).", "Together these used 4.3 vCPU-hours."]}}